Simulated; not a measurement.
{"formula": "Sr2CuGe2O7", "space_group": "P-42_1m", "property": "lattice thermal conductivity", "of": {"temperature_K": 300}, "method": {"name": "harmonic phonons by finite displacements in r²SCAN", "program": "Our DFT code for the forces and phonopy 4.13 for the interpolation, with our own scripts for the force constants and sums", "known_error": "In our tests of r²SCAN, 11 of 136 crystals with a measured structure had an imaginary mode, and in 7 crystals whose lowest mode was at 20i to 73i cm⁻¹, VASP's lay within 9 cm⁻¹ of it."}, "notes": ["The remaining notes are on the crystal's structure and ground state.", "r²SCAN can choose the wrong magnetic order, or give one to a crystal that really has none."], "caution": "Some of these results are doubtful; see the notes after them.", "structure": {"cell": {"a": 8.295, "c": 5.209}, "sites": [["Sr", "4e", 0.1652, 0.6652, 0.4906], ["Cu", "2a", 0, 0, 0], ["Ge", "4e", 0.3595, 0.8595, 0.033], ["O", "2c", 0, 0.5, 0.8281], ["O", "4e", 0.3656, 0.8656, 0.7025], ["O", "8f", 0.0852, 0.1809, 0.8131]], "relaxed_in": "r²SCAN", "starting_structure": "a calculated one from the Materials Project"}, "values": {"conductivity_W_per_m_K": null}, "ground_state": {"method": "r²SCAN", "program": "our DFT code", "energy_above_hull_meV_per_atom": 49, "magnetic_order": "antiferromagnetic"}, "notes_on_the_results": {"notes": ["No conductivity was calculated, since the Boltzmann equation needs every phonon to be real.", "There are imaginary modes at 5 of the 6 wavevectors that were calculated. The lowest calculated mode is 57i cm⁻¹ at A. It has 77% of its kinetic energy on O and 14% on Sr, and moves the atoms mostly perpendicular to c. O moves furthest. So the crystal would distort at 0 K, unless zero-point motion prevents it. Heat can make such a structure stable, which harmonic phonons can't show.", "The remaining notes are on the crystal's structure and ground state.", "Without a U, the gap in r²SCAN of a compound with moments on an open d shell can be several times too narrow."]}, "run_times": {"this_property": ["Our DFT code, r²SCAN single point, 93 runs (spin-polarised): from 31 s (24 atoms, 64 k-points) to 3.5 min (48 atoms, 32 k-points) on 16 vCPUs, summing to 1.9 h.", "Our DFT code, PBEsol+U single point, 4 runs (24 atoms, spin-polarised): from 9 s (16 k-points, light settings) to 22 s (24 k-points) on 4 vCPUs (AMD EPYC), summing to 63 s.", "Our DFT code, PBEsol+U single point (24 atoms, 175 k-points, spin-polarised): 27 s on 16 vCPUs (AMD EPYC).", "Our DFT code, PBEsol+U search for the lowest filling of the orbitals, 2 runs (24 atoms, 8 k-points, spin-polarised, light settings): 13 to 52 s each on 4 vCPUs (AMD EPYC).", "Our DFT code, PBEsol+U relaxation (24 atoms, 24 k-points, spin-polarised, 6 steps): 23 s on 16 vCPUs (AMD EPYC).", "Our DFT code, PBEsol+U single point with band energies, 2 runs (24 atoms, 175 k-points, spin-polarised): 33 s (bands at 11 k-points) and 44 s (bands at 43 k-points) on 16 vCPUs (AMD EPYC).", "Our DFT code, PBEsol+U DFPT permittivity and Born charges with their ground state (24 atoms, 54 k-points, 96-point k-mesh for the field's response in a reduced basis, spin-polarised): 6.6 min on 16 vCPUs (AMD EPYC).", "phonopy, phonon spectrum and thermal properties from given force constants (24 atoms): 7 s on 4 vCPUs (Intel Xeon).", "phonopy, phonon density of states from given force constants (24 atoms): 2 s on 4 vCPUs (Intel Xeon).", "Together these used 34 vCPU-hours."]}}